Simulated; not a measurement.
{"material": "monolayer h-BN on TiTe₂", "family": "monolayer boron nitride on conductors", "design": {"channel": "h-BN", "contact": "TiTe2", "face": null}, "system": "monolayer h-BN on TiTe₂", "channel": "h-BN", "contact": "TiTe₂", "contact_structure": "1T", "contact_face": "(0001)", "method": "One unstrained sheet on a slab of the contact, relaxed in r²SCAN+rVV10 by our DFT code, with 0.1 eV of Gaussian smearing, from a structure that the learned potential PET-MAD had chosen and relaxed. The free sheet's HSE06 band edges, with spin–orbit shifts from r²SCAN in VASP, are placed by the electrostatic potential at the sheet's innermost atoms. The values are the cells' weighted mean.", "check_against_measurements": {"summary": "Against published spectra on nine clean conductors (graphite, and faces of Cu, Ni, Pt, Ir, Rh and Ru, such as those of Fernandez et al.), the hole barriers were all too low, by 0.49 eV on average. The change from one contact to another was 0.40 eV off (root mean square), against 0.93 for predicting no change, or 0.39 against 0.52 without Ni. Rh counts at the upper of its two bands, and Ru at an upper band that was read by eye from a figure of Brugger et al. (2008). With the value that they state, the change is 1.14 eV off, against 1.44. A tenth measured contact gave no result. The other properties, the metallic compounds and the layered conductors but graphite weren't compared. These figures are from single relaxations, with no second start close to the contact.", "properties": {"hole barrier": {"bar": "missed, with an error in a change of 1.14 eV if Ru counts at its source's own value, against a bar of 0.40 and 1.44 for predicting no change, though the least resolved change rests on the 0.40 eV that its upper band gives", "least_change_taken_as_resolved": "0.4 eV"}}}, "known_limit": "A grown sheet's large moiré, with its tightly and loosely bound regions, isn't represented. Free h-BN's calculated conduction edge lies at Γ and near the vacuum level, so it is probably a diffuse state outside the sheet, which a contact would move. It was shifted rigidly all the same. The barrier to the sheet's own band at K is about 0.5 eV higher. The relaxation finds one minimum, from a learned potential's choice, though the sheet may have both a close one and a distant one.", "limits": "This is an ideal, clean and static contact to an undoped sheet, unlike a metal that is evaporated straight onto one. The free sheet's edges are moved rigidly, which leaves out the contact's screening of the gap and the mixing of their states. Barriers read from transistors can be far lower. Only pure Fe, Co and Ni have spin, and no charge density wave is looked for. The sheet can shift one thin slab's work function by up to about 0.3 eV.", "definitions": "The electron barrier is the sheet's conduction edge less the Fermi level, and the hole barrier the Fermi level less its valence edge. The spacing is between the two facing planes of atoms. The work of separation parts the two without letting either relax.", "free_sheet": {"structure": "honeycomb", "lattice_A": [2.499, 2.499], "ionisation_energy_eV": 6.576, "electron_affinity_eV": 0.955}, "values": {"electron_barrier_eV": 3.821, "hole_barrier_eV": 1.8, "work_function_of_slab_underside_eV": 5.017, "vacuum_level_change_on_adding_sheet_eV": -0.191, "rigid_work_of_separation_J_per_m2": 0.254, "spacing_between_outer_planes_A": 3.621}, "cells": [{"contact_thickness": "2 layers", "contact_strains": [-0.0014, -0.0014], "area_A2": 86.56, "weight": 1, "values": {"electron_barrier_eV": 3.821, "hole_barrier_eV": 1.8, "work_function_of_slab_underside_eV": 5.017, "vacuum_level_change_on_adding_sheet_eV": -0.191, "rigid_work_of_separation_J_per_m2": 0.254, "spacing_between_outer_planes_A": 3.621}, "largest_force_eV_per_A": 0.008, "structure_from_learned_potential": {"cell_A": [[9.998, 0.0, 0.0], [-4.999, 8.658, 0.0], [0.0, 0.0, 27.727]], "symbols": ["B", "N", "B", "N", "B", "N", "B", "N", "B", "N", "B", "N", "B", "N", "B", "N", "B", "N", "B", "N", "B", "N", "B", "N", "B", "N", "B", "N", "B", "N", "B", "N", "Te", "Te", "Te", "Te", "Te", "Te", "Te", "Ti", "Ti", "Ti", "Ti", "Ti", "Ti", "Ti", "Te", "Te", "Te", "Te", "Te", "Te", "Te", "Te", "Te", "Te", "Te", "Te", "Te", "Te", "Ti", "Ti", "Ti", "Ti", "Ti", "Ti", "Ti", "Te", "Te", "Te", "Te", "Te", "Te", "Te"], "positions_A": [[6.417, 1.555, 20.698], [6.416, 2.999, 20.719], [5.167, 3.721, 20.706], [5.167, 5.164, 20.716], [3.916, 5.885, 20.698], [3.917, 7.328, 20.69], [2.668, 8.049, 20.699], [2.668, 9.492, 20.691], [8.916, 1.556, 20.694], [8.915, 2.999, 20.693], [7.666, 3.72, 20.704], [7.667, 5.163, 20.71], [6.417, 5.884, 20.702], [6.417, 7.328, 20.691], [5.167, 8.05, 20.693], [5.166, 9.494, 20.71], [11.416, 1.556, 20.706], [11.416, 2.999, 20.707], [10.166, 3.72, 20.696], [10.165, 5.164, 20.698], [8.916, 5.886, 20.698], [8.916, 7.329, 20.696], [7.666, 8.049, 20.694], [7.666, 9.492, 20.708], [13.915, 1.556, 20.695], [13.915, 3.0, 20.694], [12.665, 3.72, 20.694], [12.664, 5.164, 20.694], [11.415, 5.885, 20.702], [11.415, 7.328, 20.727], [10.166, 8.05, 20.703], [10.166, 9.493, 20.694], [0.0, 0.001, 17.189], [3.572, 1.239, 17.188], [0.716, 3.714, 17.188], [-2.142, 6.19, 17.191], [7.146, 2.476, 17.194], [4.283, 4.949, 17.19], [1.429, 7.425, 17.189], [1.434, 1.644, 15.486], [5.007, 2.88, 15.488], [2.149, 5.354, 15.484], [-0.709, 7.828, 15.484], [-1.422, 4.118, 15.486], [5.719, 6.591, 15.486], [7.862, 0.408, 15.485], [-0.711, 2.065, 13.76], [2.86, 3.301, 13.761], [0.002, 5.775, 13.76], [-2.855, 8.249, 13.76], [6.43, 4.538, 13.762], [3.573, 7.013, 13.761], [5.716, 0.829, 13.76], [0.0, 0.0, 10.435], [3.571, 1.237, 10.435], [0.714, 3.711, 10.435], [-2.142, 6.184, 10.435], [7.141, 2.474, 10.435], [4.285, 4.948, 10.435], [1.428, 7.421, 10.435], [1.428, 1.649, 8.721], [4.999, 2.886, 8.721], [2.142, 5.36, 8.721], [-0.714, 7.834, 8.721], [-1.428, 4.123, 8.721], [5.713, 6.597, 8.721], [7.855, 0.412, 8.721], [-0.714, 2.062, 7.0], [2.856, 3.298, 7.0], [0.0, 5.772, 7.0], [-2.856, 8.246, 7.0], [6.427, 4.535, 7.0], [3.571, 7.009, 7.0], [5.713, 0.825, 7.0]]}, "structure_after_dft": {"cell_A": [[9.998, 0.0, 0.0], [-4.999, 8.658, 0.0], [0.0, 0.0, 27.727]], "symbols": ["B", "N", "B", "N", "B", "N", "B", "N", "B", "N", "B", "N", "B", "N", "B", "N", "B", "N", "B", "N", "B", "N", "B", "N", "B", "N", "B", "N", "B", "N", "B", "N", "Te", "Te", "Te", "Te", "Te", "Te", "Te", "Ti", "Ti", "Ti", "Ti", "Ti", "Ti", "Ti", "Te", "Te", "Te", "Te", "Te", "Te", "Te", "Te", "Te", "Te", "Te", "Te", "Te", "Te", "Ti", "Ti", "Ti", "Ti", "Ti", "Ti", "Ti", "Te", "Te", "Te", "Te", "Te", "Te", "Te"], "positions_A": [[6.419, 1.564, 20.726], [6.418, 3.007, 20.741], [5.169, 3.728, 20.733], [5.169, 5.171, 20.74], [3.919, 5.892, 20.726], [3.919, 7.335, 20.723], [2.669, 8.057, 20.733], [2.669, 9.5, 20.722], [8.918, 1.563, 20.726], [8.918, 3.006, 20.723], [7.668, 3.728, 20.732], [7.668, 5.17, 20.738], [6.419, 5.892, 20.732], [6.418, 7.336, 20.723], [5.169, 8.057, 20.726], [5.169, 9.501, 20.742], [11.417, 1.563, 20.74], [11.418, 3.006, 20.739], [10.168, 3.728, 20.726], [10.168, 5.171, 20.725], [8.918, 5.892, 20.726], [8.918, 7.336, 20.725], [7.668, 8.057, 20.726], [7.668, 9.5, 20.739], [13.917, 1.563, 20.725], [13.917, 3.006, 20.723], [12.667, 3.728, 20.725], [12.667, 5.171, 20.724], [11.417, 5.893, 20.734], [11.417, 7.336, 20.758], [10.168, 8.057, 20.734], [10.168, 9.5, 20.724], [0.001, -0.009, 17.11], [3.573, 1.232, 17.11], [0.714, 3.705, 17.11], [-2.142, 6.18, 17.111], [7.145, 2.466, 17.11], [4.283, 4.94, 17.11], [1.429, 7.416, 17.108], [1.429, 1.643, 15.402], [5.002, 2.88, 15.401], [2.142, 5.353, 15.399], [-0.714, 7.828, 15.399], [-1.428, 4.118, 15.401], [5.713, 6.589, 15.4], [7.858, 0.406, 15.399], [-0.712, 2.056, 13.708], [2.858, 3.291, 13.709], [-0.0, 5.766, 13.707], [-2.856, 8.24, 13.709], [6.428, 4.529, 13.708], [3.572, 7.002, 13.707], [5.715, 0.819, 13.707], [0.0, 0.0, 10.442], [3.571, 1.237, 10.442], [0.714, 3.711, 10.442], [-2.142, 6.184, 10.442], [7.141, 2.474, 10.442], [4.285, 4.948, 10.442], [1.428, 7.421, 10.442], [1.428, 1.649, 8.75], [4.999, 2.886, 8.75], [2.142, 5.36, 8.75], [-0.714, 7.834, 8.75], [-1.428, 4.123, 8.75], [5.713, 6.597, 8.75], [7.855, 0.412, 8.75], [-0.714, 2.062, 7.039], [2.856, 3.298, 7.039], [0.0, 5.772, 7.039], [-2.856, 8.246, 7.039], [6.427, 4.535, 7.039], [3.571, 7.009, 7.039], [5.713, 0.825, 7.039]]}}], "run_times": ["starting structure from the learned potential PET-MAD (74 atoms): 38 s on 16 vCPUs (AMD EPYC).", "r²SCAN+rVV10 relaxation in our DFT code (74 atoms): 237 s on 16 vCPUs (AMD EPYC).", "r²SCAN+rVV10 single point in our DFT code (74 atoms): 91 s on 60 vCPUs (AMD EPYC).", "r²SCAN+rVV10 single points on the whole and its two parts in our DFT code (74 atoms): 90 s on 16 vCPUs (AMD EPYC)."]}